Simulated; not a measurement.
{"formula": "MnGe2Br6", "space_group": "C2/m", "property": "refractive index and optical absorption", "method": {"name": "r²SCAN+U+rVV10 by independent particles, moved to HSE06's gap, without excitons, local fields, phonons or spin–orbit coupling", "program": "dft", "known_error": "We have no test on magnets, and in our tests on 54 other crystals with direct gaps over 1.2 eV, it missed the refractive index measured below the gap by 3% on average."}, "notes": ["In a magnet one shift for all transitions is crude, and those within an ion's own shell, which colour many such crystals, are missing. Local fields would lower the index and the absorption most for light polarised perpendicular to its layers. In our tests on four layered semiconductors, that index less the one within the layers was 0.2 to 0.6 too high, so a large birefringence may be half the real one, and a small one many times too small or of the wrong sign.", "The onsets share the error of HSE06's gap. We have no test on such magnets, and in our tests on 44 magnetic insulators of 3d metals HSE06 missed the measured gap by 0.7 eV on average.", "The remaining notes are on the crystal's structure and ground state.", "In our tests on five chlorides and bromides, the gap in r²SCAN with a U was up to 1.5 eV too narrow.", "r²SCAN+U+rVV10 can choose the wrong magnetic order, or give one to a crystal that really has none."], "caution": "The crystal's structure or ground state is in some doubt; see the notes after the results.", "structure": {"cell": {"a": 14.374, "b": 3.943, "c": 9.301, "beta": 103.81}, "sites": [["Mn", "2a", 0, 0, 0], ["Ge", "4i", 0.3335, 0, 0.6691], ["Br", "4i", 0.0229, 0, 0.2948], ["Br", "4i", 0.3063, 0, 0.3532], ["Br", "4i", 0.3663, 0, 0.9737]], "relaxed_in": "r²SCAN+U+rVV10 (U = 1.7 eV on Mn)", "starting_structure": "a calculated one from the Alexandria database"}, "values": {"refractive_index_at_long_wavelengths": 2.29, "electronic_permittivity": 5.25, "refractive_index_at_589_nm": 2.42, "refractive_index_at_589_nm_by_polarisation": {"at 34° from a": 2.34, "along b": 2.45, "at 48° from c": 2.46}, "birefringence_at_long_wavelengths": 0.095, "birefringence_at_589_nm": 0.116, "abbe_number": 13, "onset_of_direct_absorption_at_1_per_μm_eV": 3.39, "onset_above_band_gap_eV": 0.19, "onset_of_direct_absorption_at_10_per_μm_eV": 3.85, "direct_absorption_at_589_nm_per_μm": 0, "efficiency_of_an_ideal_solar_cell_0.5_μm_thick_by_direct_absorption_percent": 1.7}, "ground_state": {"method": "r²SCAN+U+rVV10", "program": "dft", "energy_above_hull_meV_per_atom": 12, "magnetic_order": "antiferromagnetic", "kind_of_order_is_decided_in_this_method": false}, "notes_on_the_results": {"notes": ["Every transition is moved up by 0.52 eV, which makes the least direct gap 3.33 eV, as in HSE06. The band gap in HSE06 is 3.19 eV, and without phonons nothing is absorbed between the two.", "The transition across r²SCAN+U+rVV10's least direct gap is weak: its Kane energy 2|p|²/m is 0.89 eV, as a mean over polarisations. The first transition at that point whose mean Kane energy is 1 eV or more lies 0.51 eV higher.", "Some polarisation reaches 1 per μm at 3.33 eV, and at 3.70 eV all of them do, a spread of 0.37 eV. The first polarisation lies at 19° from a and the last along b, 90° apart.", "Up to 10 eV, the mean ε₂, smoothed by 0.1 eV, has peaks of 7.4 at 4.5 eV and 9.2 at 5.9 eV.", "Sunlight (AM1.5G) offers 1.1 mA/cm² above the band gap of 3.19 eV, of which a film 500 nm thick on a mirror, with no reflection at its front, absorbs 0.6 by direct transitions. With only the radiative loss of a perfect absorber with that gap, a film's efficiency would be 1.7%.", "The remaining notes are on the crystal's structure and ground state.", "The magnetic order is undecided, since the lowest states are too close to rank with confidence."]}, "run_times": {"this_property": ["HSE06 single point with band energies (18 atoms, 24 k-points, bands at 5 k-points, spin-polarised): 55 s on 32 vCPUs (Intel Xeon).", "r²SCAN+U+rVV10 single point with independent-particle optics (18 atoms, 75 k-points, 186 bands, k·p interpolation between the k-points, spin-polarised): 2.4 min on 16 vCPUs (Intel Xeon).", "r²SCAN+U+rVV10 single point with independent-particle optics (18 atoms, 75 k-points, 1 k-point for the optics, 49 empty bands, spin-polarised): 56 s on 16 vCPUs (Intel Xeon).", "Together these used 82 vCPU-minutes."]}}